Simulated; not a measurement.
{"formula": "Ti4VAu3", "space_group": "P4/mmm", "property": "electric field gradients and quadrupole couplings", "method": {"name": "r²SCAN", "program": "dft", "known_error": "These runs use the DFT code's usual PAW data, as the ground state did."}, "notes": ["The gradients are for atoms at rest. Vzz is the tensor's principal value of largest size. A coupling is the size of eQVzz/h, for the isotope's tabulated quadrupole moment Q (Stone, IAEA, INDC(NDS)-0833, 2021). A site's number counts its element's sites in the structure's order.", "Spin–orbit coupling is left out, which can move the gradients at and beside Au. In our tests it moved some heavy elements' by next to nothing, and Bi's in Bi₂Se₃ by over half.", "The remaining notes are on the crystal's structure and ground state.", "r²SCAN can give a metal moments that are too large, or that the real one lacks, and can choose the wrong order."], "caution": "Some of these results are doubtful; see the notes after them.", "structure": {"cell": {"a": 3.039, "c": 14.34}, "sites": [["Ti", "2g", 0, 0, 0.1091], ["Ti", "2g", 0, 0, 0.369], ["V", "1c", 0.5, 0.5, 0], ["Au", "1d", 0.5, 0.5, 0.5], ["Au", "2h", 0.5, 0.5, 0.2339]], "relaxed_in": "r²SCAN", "starting_structure": "a calculated one from the Alexandria database"}, "values": {"sites": {"Ti1": {"Vzz_1e21_V_per_m2": 1.07, "asymmetry": 0.0, "isotope": "49Ti", "quadrupole_coupling_size_MHz": 6.4, "highest_NQR_line_MHz": 1.37}, "Ti2": {"Vzz_1e21_V_per_m2": 2.57, "asymmetry": 0.0, "isotope": "49Ti", "quadrupole_coupling_size_MHz": 15.4, "highest_NQR_line_MHz": 3.29}, "V": {"Vzz_1e21_V_per_m2": 5.86, "asymmetry": 0.0, "isotope": "51V", "quadrupole_coupling_size_MHz": 7.37, "highest_NQR_line_MHz": 1.58}, "Au1": {"Vzz_1e21_V_per_m2": -19.4, "asymmetry": 0.0, "Vzz_axis": "along c", "isotope": "197Au", "quadrupole_coupling_size_MHz": 256, "highest_NQR_line_MHz": 128}, "Au2": {"Vzz_1e21_V_per_m2": -21.8, "asymmetry": 0.0, "Vzz_axis": "along c", "isotope": "197Au", "quadrupole_coupling_size_MHz": 288, "highest_NQR_line_MHz": 144}}}, "ground_state": {"method": "r²SCAN", "program": "dft", "energy_above_hull_meV_per_atom": 59, "magnetic_order": "ferrimagnetic", "kind_of_order_is_decided_in_this_method": false}, "notes_on_the_results": {"notes": ["By Löwdin's projections in the DFT code, Au1's d orbitals hold 9.58 electrons, and dxy + dx²−y² − (dxz + dyz)/2 − dz² is +0.04, with z along the axis of Vzz; Au2's d orbitals hold 9.58 electrons, and dxy + dx²−y² − (dxz + dyz)/2 − dz² is +0.03, with z along the axis of Vzz. These counts move charge from anions to cations, so they compare only between sites with like neighbours, and to about 0.03 electron. A positive imbalance makes Vzz more positive, but uneven p orbitals, which aren't counted, often outweigh it.", "The gradient at Au1 and Au2 is less sure than the known error says. Those of linear gold(I) were 11 to 38% too small, and those of square-planar gold(III) up to 1.9 mm/s off, most of all where the measured one is near zero.", "At Ti1, Ti2 and V, a coarser mesh of k-points may change the gradient by up to a quarter, or by 0.04 × 10²¹ V/m² where it is small.", "The gradients are those of the magnetic state, whose order, uneven filling of the orbitals or slight distortion can give a site a gradient or an asymmetry that the structure's symmetry forbids. Where it makes a site's atoms differ, the largest is given. Vzz runs from +1.02 to +1.07 at Ti1. An NQR line leaves out the hyperfine field of that order, which would split it.", "The remaining notes are on the crystal's structure and ground state.", "The magnetic order is undecided, since the lowest states are too close to rank with confidence."]}, "run_times": {"this_property": ["r²SCAN single point with electric field gradients (8 atoms, 2,888 k-points, spin-polarised): 98 s on 16 vCPUs (Intel Xeon).", "r²SCAN single point with electric field gradients on a coarser k-mesh as a check (8 atoms, 1,350 k-points, spin-polarised): 6.2 min on 4 vCPUs (Intel Xeon).", "r²SCAN single point (8 atoms, 676 k-points, spin-polarised): 2.9 min on 4 vCPUs (AMD EPYC).", "Together these used 62 vCPU-minutes."]}}